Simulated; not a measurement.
{"formula": "RuP2", "space_group": "Pnnm", "property": "relaxed structure and ground state", "method": {"name": "r²SCAN", "program": "VASP 6.6.1", "in_general": "The crystal is relaxed with density functional theory in VASP, a plane-wave PAW code, using r²SCAN, a meta-GGA functional, with spin. DFT starts from a learned potential's guess (PET-MAD or PET-OMat) where that lies near the starting structure, and from the starting structure too where the guess goes far. A few collinear magnetic orders are tried wherever a moment survives, and the relaxation keeps the starting symmetry unless such an order lowers it. All this is at 0 K, for perfectly ordered crystals, without zero-point energy, spin–orbit coupling, a Hubbard U or long-range dispersion forces. VASP gives the energies, forces and stresses, and our own optimiser moves the atoms and the cell, with the stress corrected for the finite cutoff."}, "values": {"volume_Å3_per_atom": 14.57, "density_g_per_cm3": 6.19, "formation_energy_eV_per_atom": -0.686, "cohesive_energy_eV_per_atom": 5.05, "band_gap_eV": 0.62, "least_direct_gap_eV": 1.12, "magnetic_order": "none"}, "structure": {"cell": {"a": 5.115, "b": 5.901, "c": 2.896}, "sites": [["Ru", "2a", 0, 0, 0], ["P", "4g", 0.1627, 0.3737, 0]], "relaxed_in": "r²SCAN", "starting_structure": "a measured one from the Crystallography Open Database", "before_relaxation": {"space_group": "Pnnm", "cell": {"a": 5.117, "b": 5.892, "c": 2.871}, "sites": [["Ru", "2a", 0, 0, 0], ["P", "4g", 0.1617, 0.3727, 0]]}}, "measured": ["Measured at an unlisted temperature: a = 5.117 Å, b = 5.892 Å and c = 2.871 Å (Acta Chemica Scandinavica A 31, 253, 1977; COD 9009913). The relaxed volume is 1.0% larger. In the measured cell, the relaxed fractional coordinates put every atom within 0.01 Å of its measured place."], "notes_on_the_results": {"notes": ["Relaxed RuP₂: space group Pnnm, 6 atoms in the primitive cell, 14.57 Å³ per atom, 6.19 g/cm³", "Neighbours: Ru has 6 P (2 at 2.36 and 4 at 2.37 Å) and 2 Ru at 2.90 Å [RuP₆ octahedron, angles 75 to 105°]. P has 1 P at 2.23 Å and 3 Ru (1 at 2.36 and 2 at 2.37 Å).", "Formation energy: −0.686 eV per atom, from hcp Ru (space group P6_3/mmc) and black P (space group Cmce; measured enthalpies start from red P or else from white P, which lies higher).", "Magnetism: no moments survive from a start with parallel spins.", "Band gap (r²SCAN): 0.62 eV, indirect, from a point near k = (0.5, 0.5, 0.14) to a point near k = (0, 0, 0.22). The least direct gap is 1.12 eV, at a point near k = (0, 0.27, 0.24). Here k is in the reciprocal axes of the conventional cell."]}, "run_times": {"this_calculation": ["VASP, r²SCAN single point, 3 runs (6 atoms): from 37 s (60 k-points, spin-polarised, light settings) to 80 s (256 k-points) on 4 vCPUs, summing to 3.1 min.", "The learned potential PET-OMat, finite-difference Hessian to precondition DFT's relaxation (6 atoms): 11 s on 4 vCPUs (AMD EPYC).", "VASP, r²SCAN relaxation (6 atoms, 108 k-points, 3 steps): 2.3 min on 4 vCPUs (AMD EPYC).", "VASP, r²SCAN single point with band energies (6 atoms, 224 k-points, bands at 311 k-points): 5.5 min on 4 vCPUs (AMD EPYC).", "Together these used 45 vCPU-minutes."]}}